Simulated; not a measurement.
{"formula": "Pd3Au2In8", "space_group": "Cmmm", "property": "electric field gradients and quadrupole couplings", "method": {"name": "r²SCAN", "program": "our DFT code", "known_error": "These runs use's own PAW data, which differ from the ground state's."}, "notes": ["The gradients are for atoms at rest. Vzz is the tensor's principal value of largest size. A coupling is the size of eQVzz/h, for the isotope's tabulated quadrupole moment Q (Stone, IAEA, INDC(NDS)-0833, 2021). A site's number counts its element's sites in the structure's order.", "Spin–orbit coupling is left out, which can move the gradients at and beside Au and In. In our tests it moved some heavy elements' by next to nothing, and Bi's in Bi₂Se₃ by over half."], "caution": "Some of these results are doubtful; see the notes after them.", "values": {"sites": {"Pd1": {"Vzz_1e21_V_per_m2": 1.81, "asymmetry": 0.86, "isotope": "105Pd", "quadrupole_coupling_size_MHz": 28.9, "highest_NQR_line_MHz": 7.81}, "Pd2": {"Vzz_1e21_V_per_m2": null}, "Au": {"Vzz_1e21_V_per_m2": 5.31, "asymmetry": 0.13, "Vzz_axis": "along b", "isotope": "197Au", "quadrupole_coupling_size_MHz": 70.3, "highest_NQR_line_MHz": 35.2}, "In1": {"Vzz_1e21_V_per_m2": 5.56, "asymmetry": 0.53, "isotope": "115In", "quadrupole_coupling_size_MHz": 104, "highest_NQR_line_MHz": 16.9}, "In2": {"Vzz_1e21_V_per_m2": -5.34, "asymmetry": 0.66, "isotope": "115In", "quadrupole_coupling_size_MHz": 99.7, "highest_NQR_line_MHz": 16.0}, "In3": {"Vzz_1e21_V_per_m2": 6.41, "asymmetry": 0.93, "isotope": "115In", "quadrupole_coupling_size_MHz": 120, "highest_NQR_line_MHz": 18.5}}}, "structure": {"cell": {"a": 9.179, "b": 13.165, "c": 4.577}, "sites": [["Pd", "2a", 0, 0, 0], ["Pd", "4h", 0.2469, 0, 0.5], ["Au", "4i", 0, 0.2535, 0], ["In", "4j", 0, 0.1277, 0.5], ["In", "4j", 0, 0.382, 0.5], ["In", "8p", 0.246, 0.3771, 0]], "relaxed_in": "r²SCAN", "starting_structure": "a calculated one from the Alexandria database"}, "ground_state": {"method": "r²SCAN", "program": "our DFT code", "energy_above_hull_meV_per_atom": 38, "magnetic_order": "none"}, "notes_on_the_results": {"notes": ["In 10²¹ V/m², Vzz comes out as −1.13 (asymmetry 0.43) at Pd2. That isn't given as a value, since it changes much with the k-points.", "By Löwdin's projections in our DFT code, Au's d orbitals hold 9.61 electrons, and dxy + dx²−y² − (dxz + dyz)/2 − dz² is 0.00, with z along the axis of Vzz. These counts move charge from anions to cations, so they compare only between sites with like neighbours, and to about 0.03 electron. A positive imbalance makes Vzz more positive, but uneven p orbitals, which aren't counted, often outweigh it.", "The gradient at Pd1 is what is left of large parts that cancel. In our repeats of gradients over 0.3 × 10²¹ V/m² that passed our other checks, our DFT code's and VASP's sizes differed by over a quarter at 3 of 36 sites of Pd.", "The gradient at Au is less sure than the known error says. Those of linear gold(I) were 11 to 38% too small, and those of square-planar gold(III) up to 1.9 mm/s off, most of all where the measured one is near zero.", "At Pd1, In1, In2 and In3, a coarser mesh of k-points may change the gradient by up to a quarter, or by 0.04 × 10²¹ V/m² where it is small.", "Where the asymmetry is near 1, Vzz's sign and axis say little."]}, "run_times": {"this_property": ["Our DFT code, r²SCAN single point with electric field gradients (13 atoms, 704 k-points): 92 s on 4 vCPUs (Intel Xeon).", "Our DFT code, r²SCAN single point with electric field gradients on a coarser k-mesh as a check (13 atoms, 324 k-points): 24 s on 4 vCPUs (Intel Xeon).", "Our DFT code, r²SCAN single point (13 atoms, 324 k-points): 22 s on 16 vCPUs (AMD EPYC).", "Together these used 14 vCPU-minutes."]}}